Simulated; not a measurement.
{"formula": "V6O13", "space_group": "Fmmm", "property": "altermagnetism and spin splitting", "method": {"name": "r²SCAN+U (U = 1 eV on V)", "program": "dft", "known_error": "Its classing of a given order agreed with a second analysis for all 137 antiferromagnets in our tests, so it is as sure as the calculated order and structure."}, "notes": ["These values belong to the calculated collinear order, which may well not be the real one, and another order would have others.", "In the calculated order, spins are parallel out to 3.05 Å, and opposed in all of the V2–V2 pairs at 3.27 Å and in none at 3.48 Å. An element's sites are numbered as they come in the structure. The real crystal's pattern can be another.", "The remaining notes are on the crystal's structure and ground state.", "A real form can lie above another if it is made at high pressure or temperature. DFT can also misrank two forms, as r²SCAN puts rutile above anatase, and hcp Co above bcc.", "r²SCAN+U can choose the wrong magnetic order, or give one to a crystal that really has none.", "A U can give moments to a compound with one d electron that really has none, as it does the metal SrVO₃, and VO₂, whose ions really pair."], "caution": "The crystal's structure or ground state is in some doubt; see the notes after the results.", "structure": {"cell": {"a": 3.681, "b": 11.822, "c": 19.855}, "sites": [["V", "8h", 0, 0.1485, 0], ["V", "16m", 0, 0.1472, 0.1819], ["O", "4a", 0, 0, 0], ["O", "8h", 0, 0.3209, 0], ["O", "8i", 0, 0, 0.1973], ["O", "16m", 0, 0.1517, 0.0993], ["O", "16m", 0, 0.1769, 0.2983]], "relaxed_in": "r²SCAN+U (U = 1 eV on V)", "starting_structure": "a calculated one from the Materials Project"}, "values": {"is_altermagnet": false, "largest_spin_moment_within_a_sphere_μB": 0.81}, "ground_state": {"method": "r²SCAN+U", "program": "dft", "energy_above_hull_meV_per_atom": 14, "magnetic_order": "antiferromagnetic", "kind_of_order_is_decided_in_this_method": false}, "notes_on_the_results": {"notes": ["It isn't an altermagnet, since a translation takes one spin's atoms to the other's, which makes the two spins' bands the same at every k-point. None of the orders that were searched is one.", "The remaining notes are on the crystal's structure and ground state.", "The crystal lies 14 meV per atom above another structure of this formula, a measured one (COD 1542187) in space group C2/m.", "The magnetic order is undecided, since the lowest states are too close to rank with confidence.", "The crystal comes out as a metal with its U, which suits insulators: a U favours moments, and an order of charges or orbitals that would open a gap can be missed."]}}